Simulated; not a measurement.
{"property": "capture of carriers at a defect's level", "host": "wurtzite AlN", "formula": "AlN", "space_group": "P6_3mc", "defect": "a vacancy of Al", "symbol": "v_Al", "level": "(-1/-2)", "series": ["Capture at the levels of v_Al in wurtzite AlN", "Capture at the (-1/-2) level of v_Al in wurtzite AlN, alone and with a neighbouring defect", "Capture at the (-1/-2) level of defects on a site of Al in wurtzite AlN", "Capture at the (-1/-2) level of a vacancy on a cation's site, in several hosts"], "method": "Every value is calculated by DFT, and not measured, in our plane-wave PAW DFT code. Each is under its method's name: the screened hybrid HSE06; DD-r²SCAN, which is r²SCAN with a share of 1/ε∞ = 0.236 of unscreened exact exchange; the middle-range hybrid HISS; or plain r²SCAN, whose gap is too narrow. The cell has 160 sites, on r²SCAN's lattice, with one mean-value k-point and smooth cutoffs centred on 480 eV (HSE06 and HISS) and 510 eV (DD-r²SCAN and r²SCAN). Each charge's start came from a search of many sites, shapes and spins in r²SCAN and HSE06, on an earlier build. HSE06 relaxed those starts. To find two states that a downhill path joins, one charge's structure is then given the other charge and relaxed. Each method relaxed both states at those spins, and followed each along the line through the minima, with closed shells kept unpolarised. Lower electronic states were searched for at both minima's structures, and not at the other points. The points take a looser SCF tolerance than the default, which moved a test's energy by under 0.2 meV. Where the carrier leaves its orbital on the defect, the difference of the two curves is extended as a straight line. Levels have Kumagai and Oba's correction (Phys. Rev. B 89, 195205), and count from that method's own band edges. The ions beyond the cell are added, as a second vibration that a point charge displaces, to the relaxation energies, Huang–Rhys factors, light, barriers and cross-sections. Cross-sections follow Alkauskas, Yan and Van de Walle (Phys. Rev. B 90, 075202), on each method's anharmonic curves. All take HSE06's electron–phonon coupling with the bands within 26 meV of the edge, uncorrected for the cell's charge, and a point charge's Sommerfeld factor at HSE06's harmonic mean mass. That analysis is by our own code. There is no spin–orbit coupling, dispersion term, vibrational entropy or narrowing of the gap by vibrations.", "lab_check": {"result": "This kind missed most of the marks that were set before it was compared with measurements. Only its levels passed. The figures are HSE06's, mostly for Si, Ge and GaN, and no gate oxide or silicon nitride was checked.", "levels": "Passed in HSE06 and DD-r²SCAN, and missed in the other two. 55 of 57 were found, and missed by 0.13 eV on average (10% of the gap), and by up to 0.67. DD-r²SCAN's missed by 0.13, HISS's by 0.18 and r²SCAN's by 0.28. Differences within a host missed by 0.14 eV, which is 90% of their mean size, though those over 0.2 eV had the right sign in 93% of pairs. The only three in oxides (Ga₂O₃ and ZnO) were all about 0.4 eV too shallow (34 to 71% of their depth). HSE06's gaps of GaN and AlN are 8% too narrow, and the other hybrids' 5 to 16% too wide. Oxides' gaps may be further off.", "relaxation_energies": "Missed. 20 were too large by 0.17 eV on average (53% of the measured mean), as an offset and not a factor, and the other hybrids' were larger still. In GaN about 0.07 eV of that comes from how the measured ones are defined. Changes within a host were good to 28%, and those over 0.1 eV had the right sign in 96% of pairs. Ten phonon energies were 37% too low, largely as they leave out the ions beyond the cell.", "light": "Missed. All 16 energies were too low, by 0.45 eV on average (17%; DD-r²SCAN's missed by 12% and HISS's by 11%) and by up to 1.3 in ZnO, though changes over 0.2 eV within a host all had the right sign. Ten widths in GaN were within 11% on average, but their order was unreliable.", "cross_sections": "Missed badly. 30 of 44 got a value. The 16 that release under three times their relaxation energy were off by a median factor of 10, and by up to 10⁵. The other 14 were off by a median factor of about 6,000, and by up to 10¹⁰ or more, nearly all too low, as were all 7 at attractive centres.", "barriers": "Missed. The cross-sections' own had a value for only 11, which missed by 0.02 eV on average, or as much as their size. Of the 16 classical barriers on the curves, 8 were under 0.1 eV, and the rest were 0.12 to 2.3 eV. So a high barrier or a small cross-section here doesn't show that the real capture is slow."}, "known_error": "A random sample, of 69 levels of 25 defects, was repeated in HSE06 in a cell about twice as large, at one k-point. In gaps over 2 eV the levels moved by 0.3% of the gap on average, the relaxation energies by 1.5% of their mean and the barriers by 5% of theirs. In narrower gaps those were 1.3%, 7% and 27%, the last mostly in a few cases. Cross-sections typically moved under twofold, but at worst by over 10⁵ (in Ge). By the later, fuller set of those repeats, about one in nine distances between the minima, and one in seven Huang–Rhys factors, moved by 10% or more. Searching 26 crossings in all coordinates changed their barriers by about 20% of their mean, and lowered 5 by over 0.1 eV. In a small cell, VASP's HSE06 repeated 172 sums of the two relaxation energies to 0.3% of their mean in the wider gaps, and to 0.5% in the narrower. In one more it ended in another electronic state, and was 55% higher. A barrier that rests on an extended curve is rough. Searching 61 defects again, with three times the random moves, found a lower state at 7 of their 183 stable charges (4%).", "definitions": "Q is the mass-weighted distance along the straight line from the higher charge's minimum (x = 0) to the lower's (x = 1). A charge's relaxation energy is its energy at the other's structure above its own minimum. Its phonon energy is from the cell's curvature along Q about that minimum, and its Huang–Rhys factor counts the phonons in its relaxation. A barrier on the curves is the least classical energy at which the two states meet, with the carrier at its band's edge. Tunnelling or a crossing off the line can make a real activation energy far lower, and a repulsive centre's field adds to it. Marcus's is (released − λ)²/4λ, for the mean relaxation energy λ, where the two are within twofold. A capture is inverted if it releases more than the final charge's relaxation energy. Light's energies are vertical ones, between the level and that band's edge. They're given where they lie in the gap and both charges keep the carrier on the defect, and don't show that it glows. A width is at half height, for a Gaussian. It takes one vibration along the line for all those in the cell, and so is narrower than they would give wherever soft and stiff ones both take part. A cross-section is for direct capture by many phonons alone, into one final structure, and is the coefficient over √(3kT/m), with the density-of-states mass. It leaves out capture through excited or hydrogen-like states, other vibrations, Auger capture and light, so a real one can be far larger. The carrier is taken to be in its band, though many oxides trap holes by themselves. A host's atom between the sites, with an empty site beside it, has sometimes just swung aside by about 1 Å, with its bonds whole. A small v is a vacancy.", "notes_with_values_in_HSE06_unless_they_name_another_method": ["Some of these results are doubtful; see the notes after them."], "band_gap_eV": {"HSE06": 5.59, "DD-r²SCAN": 6.65, "HISS": 6.62, "r²SCAN": 4.91}, "level_above_valence_band_eV": {"HSE06": 2.4, "DD-r²SCAN": 2.96, "HISS": 2.9, "r²SCAN": 1.92}, "distance_between_the_minima_u½Å": {"HSE06": 1.21, "DD-r²SCAN": 1.24, "HISS": 1.25, "r²SCAN": 1.05}, "longest_move_of_an_atom_Å": {"HSE06": 0.11, "DD-r²SCAN": 0.12, "HISS": 0.12, "r²SCAN": 0.1}, "part_of_each_relaxation_energy_from_ions_beyond_the_cell_eV": 0.2, "states": [{"charge": -1, "net_spin_μB": 2, "structure_in_HSE06": "A 4-fold site of Al is empty.", "relaxation_energy_eV": {"HSE06": 0.67, "DD-r²SCAN": 0.79, "HISS": 0.87, "r²SCAN": 0.48}, "phonon_energy_meV": {"HSE06": 54, "DD-r²SCAN": 57, "HISS": 60, "r²SCAN": 51}, "Huang_Rhys_factor": {"HSE06": 10.0, "DD-r²SCAN": 12.0, "HISS": 13.0, "r²SCAN": 7.2}}, {"charge": -2, "net_spin_μB": 1, "structure_in_HSE06": "A 4-fold site of Al is empty.", "relaxation_energy_eV": {"HSE06": 0.68, "DD-r²SCAN": 0.83, "HISS": 0.9, "r²SCAN": 0.49}, "phonon_energy_meV": {"HSE06": 58, "DD-r²SCAN": 61, "HISS": 63, "r²SCAN": 55}, "Huang_Rhys_factor": {"HSE06": 10.0, "DD-r²SCAN": 12.0, "HISS": 13.0, "r²SCAN": 7.1}}], "electron_capture": {"reaction": "v_Al(-1) + e⁻ → v_Al(-2)", "centre": "repulsive", "energy_released_eV": {"HSE06": 3.2, "DD-r²SCAN": 3.69, "HISS": 3.71, "r²SCAN": 2.98}, "barrier_rests_on_an_extended_curve_in": "HSE06, DD-r²SCAN, HISS and r²SCAN", "barrier_on_the_curves_eV": {"HSE06": "2.0 to over 2.5, by where the extension begins", "DD-r²SCAN": "over 2.5", "r²SCAN": "over 2.5"}, "Marcus's_barrier_eV": {"HSE06": 2.35, "DD-r²SCAN": "over 2.5", "HISS": 2.26, "r²SCAN": "over 2.5"}, "emitted_light_eV": {"HSE06": 2.51, "DD-r²SCAN": 2.85, "HISS": 2.81, "r²SCAN": 2.49}, "its_width_at_0_K_eV": {"DD-r²SCAN": 0.55, "HISS": 0.59, "r²SCAN": 0.42}, "absorbed_light_that_frees_the_carrier_eV": {"HSE06": 3.86, "DD-r²SCAN": 4.48, "HISS": 4.59, "r²SCAN": 3.46}, "doubts_on_the_cross_section": "The coupling was taken at a minimum beyond the stretch over which the curves follow one orbital, so it may be another orbital's.", "direct_multiphonon_cross_section_at_300_K_cm²": {"DD-r²SCAN": "under 1e-24", "HISS": "under 1e-24", "r²SCAN": "under 1e-24"}, "in_HSE06": {"coupling_eV_per_u½Å": 0.0007, "coupling_taken_at": "v_Al(-2)", "Sommerfeld_factor_at_300_K": 0.0077}}, "hole_capture": {"reaction": "v_Al(-2) + h⁺ → v_Al(-1)", "centre": "attractive", "energy_released_eV": {"HSE06": 2.4, "DD-r²SCAN": 2.96, "HISS": 2.9, "r²SCAN": 1.92}, "barrier_rests_on_an_extended_curve_in": "HSE06, DD-r²SCAN, HISS and r²SCAN", "barrier_on_the_curves_eV": {"HSE06": "1.1 to 2.0, by where the extension begins"}, "Marcus's_barrier_eV": {"HSE06": 1.09, "DD-r²SCAN": 1.42, "HISS": 1.15, "r²SCAN": 1.06}, "emitted_light_eV": {"HSE06": 1.73, "DD-r²SCAN": 2.17, "HISS": 2.03, "r²SCAN": 1.44}, "its_width_at_0_K_eV": {"DD-r²SCAN": 0.53, "HISS": 0.58, "r²SCAN": 0.41}, "absorbed_light_that_frees_the_carrier_eV": {"HSE06": 3.08, "DD-r²SCAN": 3.79, "HISS": 3.81, "r²SCAN": 2.42}, "doubts_on_the_cross_section": "The coupling was taken at a minimum beyond the stretch over which the curves follow one orbital, so it may be another orbital's. An attractive centre often captures much faster through its hydrogen-like states.", "direct_multiphonon_cross_section_at_300_K_cm²": {"DD-r²SCAN": 6.8e-24, "HISS": 5.2e-22, "r²SCAN": 8.4e-21}, "its_range_among_the_hybrids_in_decades": 1.9, "in_HSE06": {"coupling_eV_per_u½Å": 0.018, "coupling_taken_at": "v_Al(-1)", "Sommerfeld_factor_at_300_K": 32.0}}, "agreement_between_methods": {"the_level_lies": {"in the gap's lower half": "HSE06, DD-r²SCAN, HISS and r²SCAN"}, "the_lower_barrier_on_the_curves_is": {"the hole's": "DD-r²SCAN, HISS and r²SCAN"}, "the_electron's_capture_is": {"inverted": "HSE06, DD-r²SCAN, HISS and r²SCAN"}, "the_hole's_capture_is": {"inverted": "HSE06, DD-r²SCAN, HISS and r²SCAN"}, "range_of_λ_among_the_hybrids_as_percent_of_its_mean": 27}, "atoms_in_HSE06": {"orbital_that_takes_the_carrier": "By Löwdin's projections at x = 0.5 and one k-point, which can make like atoms differ, it has 61% on N4 (mostly p), 8% on N1 (mostly p) and 7% on N2 (mostly p), and 3% on the half of the atoms that is furthest from the defect.", "bonds_and_near_distances_that_change_most_Å_from_-1_to_-2": ["N1–N2 3.396 → 3.492", "N3–N2 3.450 → 3.542", "Al1–N4 1.886 → 1.799", "N4–Al3 1.867 → 1.786", "N4–Al2 1.869 → 1.794", "N4–N3 3.524 → 3.479", "Al4–N7 1.953 → 1.994", "Al1–N5 1.868 → 1.908", "Al1–N6 1.886 → 1.921"], "shortest_distances_between_a_vacancy's_neighbours_Å": ["N–N 3.40 → 3.49 (3.07 in the perfect crystal)", "N–N 3.45 → 3.45 (3.11 in the perfect crystal)", "N–N 3.44 → 3.47 (3.11 in the perfect crystal)", "N–N 3.45 → 3.49 (3.07 in the perfect crystal)", "N–N 3.45 → 3.54 (3.07 in the perfect crystal)", "N–N 3.52 → 3.48 (3.11 in the perfect crystal)"], "columns": "atom | place at x = 0, in Å from the defect's middle | move to x = 1, in Å | moments at x = 0 and 1, in μB | Bader charges likewise", "nearest_atoms": ["N1 | -1.68 -0.97 -0.64 | -0.02 -0.03 0.00 | 0.07 0.03 | -2.37 -2.40", "N2 | 0.03 0.02 2.12 | -0.01 -0.02 0.11 | 0.07 0.02 | -2.37 -2.42", "N3 | 1.76 -1.01 -0.67 | 0.01 -0.01 0.00 | 0.70 0.71 | -1.78 -1.77", "N4 | 0.00 2.04 -0.67 | 0.01 -0.06 0.03 | 0.70 0.02 | -1.78 -2.40", "N5 | 0.00 0.00 -3.09 | 0.00 0.01 0.00 | 0.01 0.01 | -2.48 -2.48", "Al1 | 0.00 1.78 -2.54 | 0.01 0.01 0.11 | 0.03 0.00 | 2.48 2.48", "Al2 | -1.60 2.69 0.03 | 0.08 -0.03 -0.04 | 0.03 0.00 | 2.48 2.48", "Al3 | 1.60 2.71 0.04 | -0.07 -0.01 -0.04 | 0.03 0.00 | 2.48 2.48", "N6 | -1.56 2.69 -3.10 | 0.00 0.00 0.00 | 0.01 0.00 | -2.48 -2.49", "Al4 | 0.00 0.00 4.89 | 0.00 0.00 -0.06 | 0.00 0.00 | 2.48 2.49", "N7 | 0.00 0.00 6.85 | 0.00 0.00 -0.02 | 0.00 0.00 | -2.48 -2.48"]}, "curves_in_HSE06": {"columns": "x | Q in u½Å | the cell's energy in eV above its own minimum, of v_Al(-1) | of v_Al(-2). Brackets mark a point that the curve leaves out, as one charge's electrons are changing their state there or before it, and a dash one that wasn't obtained.", "points": ["-2.26 | -2.74 | 2.590 | –", "-1.65 | -2.00 | 1.393 | –", "-1.07 | -1.30 | 0.598 | (1.339)", "-0.52 | -0.64 | 0.143 | (0.804)", "0.00 | 0.00 | 0.000 | (0.485)", "0.25 | 0.30 | 0.032 | 0.307", "0.50 | 0.61 | 0.127 | 0.143", "0.75 | 0.91 | 0.278 | 0.037", "1.00 | 1.21 | (0.468) | 0.000", "1.49 | 1.81 | (0.751) | 0.149", "1.98 | 2.40 | – | 0.609", "2.47 | 3.00 | – | 1.409", "2.98 | 3.61 | – | 2.610"]}, "host_crystal": {"primitive_cell_Å": ["3.1071 0.0000 0.0000", "-1.5536 2.6908 0.0000", "0.0000 0.0000 4.9789"], "supercell_matrix": [[-4, 0, 0], [1, -2, 2], [2, 5, 0]], "nearest_image_Å": 12.4, "means_over_directions_in_r²SCAN": {"optical_permittivity": 4.24, "static_permittivity": 8.23, "mean_longitudinal_optical_phonon_meV": 113}, "masses_of_one_band_and_valley_in_HSE06": {"electron": {"density_of_states": 0.3, "harmonic_mean": 0.3}, "hole": {"density_of_states": 1.6, "harmonic_mean": 0.64}}}, "notes_on_the_results": {"notes_with_values_in_HSE06_unless_they_name_another_method": ["In HSE06 the range of the electron's barrier includes an extension from a point at which two orbitals seem to mix, which tends to be too high.", "In HSE06 the range of the hole's barrier includes an extension from a point at which two orbitals seem to mix, which tends to be too high.", "In HSE06 the carrier changes its orbital on the defect between the minima. The curves keep to one orbital, so barriers beyond that change are less sure.", "In r²SCAN the carrier moves to other atoms on the way to the conduction band, and the curves follow it. Its first orbital might give a lower barrier."]}, "run_times": ["HSE06 relaxation and search for lower electronic states in our DFT code, 3 runs (159 atoms): 16 to 25 s each on one H200.", "HSE06 in our DFT code: both charges' relaxations, the points of both curves, and the searches for lower electronic states (159 atoms): 123 s on one H200.", "HSE06 relaxation of the perfect supercell, and band edges in the primitive cell, in our DFT code (160 atoms): 16 s on one H200.", "HSE06 electron–phonon couplings with the band edges in our DFT code (159 atoms): 104 s on one H200.", "DD-r²SCAN in our DFT code: both charges' relaxations, the points of both curves, and the searches for lower electronic states (159 atoms): 182 s on one H200.", "DD-r²SCAN relaxation of the perfect supercell, and band edges in the primitive cell, in our DFT code (160 atoms): 17 s on one H200.", "HISS in our DFT code: both charges' relaxations, the points of both curves, and the searches for lower electronic states (159 atoms): 200 s on one H200.", "HISS relaxation of the perfect supercell, and band edges in the primitive cell, in our DFT code (160 atoms): 34 s on one H200.", "r²SCAN in our DFT code: both charges' relaxations, the points of both curves, and the searches for lower electronic states (159 atoms): 474 s on 32 vCPUs (AMD EPYC).", "r²SCAN relaxation of the perfect supercell, and band edges in the primitive cell, in our DFT code (160 atoms): 12 s on one H200."]}